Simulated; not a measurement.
{"formula": "CaFeZrNbO7", "space_group": "Cc", "property": "magnetic ground state among collinear orders", "method": {"name": "r²SCAN+U (U = 2.5 eV on Fe)", "program": "dft", "known_error": "On oxides and halides with a U in our tests, it told rightly whether a magnet has a net moment or is an antiferromagnet in 158 of 184, missed measured ordered moments by 0.3 μB on average, and gave an order to 10 of 11 that really have none. Its competing phases and elements may have used any of our builds. Put on one zero, their energies agreed within 0.13 meV per atom in nine of ten, but about one magnetic run in fifty ended in another state."}, "notes": ["The moments are spins alone, and a site's is that within a sphere whose radius is about 0.4 of its atom's shortest bond.", "A label such as Fe1 counts that element's sites, in the structure's order.", "In our tests on oxides, the gap in r²SCAN with a U missed measured ones by 0.5 eV on average, and was about as often too wide as too narrow."], "caution": "Some of these results are doubtful; see the notes after them.", "structure": {"cell": {"a": 12.781, "b": 7.377, "c": 11.495, "beta": 100.81}, "sites": [["Ca", "4a", 0, 0.1244, 0], ["Ca", "4a", 0.2493, 0.1246, 0.5106], ["Fe", "4a", 0.0837, 0.0824, 0.7556], ["Fe", "4a", 0.3742, 0.3838, 0.7415], ["Zr", "4a", 0.0011, 0.357, 0.5228], ["Zr", "4a", 0.2533, 0.3717, 0.9734], ["Nb", "4a", 0.1254, 0.3737, 0.2481], ["Nb", "4a", 0.3702, 0.1117, 0.2596], ["O", "4a", 0.0171, 0.438, 0.7065], ["O", "4a", 0.0257, 0.1633, 0.2195], ["O", "4a", 0.0951, 0.1376, 0.5995], ["O", "4a", 0.1184, 0.3817, 0.4192], ["O", "4a", 0.1349, 0.373, 0.0844], ["O", "4a", 0.1569, 0.1363, 0.906], ["O", "4a", 0.2346, 0.1757, 0.2905], ["O", "4a", 0.2397, 0.4494, 0.7937], ["O", "4a", 0.3298, 0.4171, 0.567], ["O", "4a", 0.3357, 0.172, 0.0853], ["O", "4a", 0.3364, 0.1273, 0.7185], ["O", "4a", 0.4139, 0.3325, 0.9217], ["O", "4a", 0.4224, 0.0808, 0.4319], ["O", "4a", 0.4396, 0.3665, 0.283]], "relaxed_in": "r²SCAN+U (U = 2.5 eV on Fe)", "starting_structure": "a calculated one from the Materials Project"}, "values": {"magnetic_order": "antiferromagnetic", "kind_of_order_is_decided_in_this_method": true, "net_moment_μB_per_formula_unit": 0.0, "site_moments_μB": {"Fe1": [3.77, -3.77], "Fe2": [3.98, -3.98], "O2": [0.04, -0.04], "O3": [0.14, -0.14], "O6": [0.16, -0.16], "O8": [0.08, -0.08], "O9": [0.11, -0.11], "O11": [0.08, -0.08], "O12": [0.08, -0.08], "O14": [0.05, -0.05]}, "list_of_orders": [{"order": "spins opposed in none of the Fe1–Fe2 pairs at 3.02 Å, all at 4.36 Å and none of the Fe1–Fe1 pairs at 5.87 Å", "energy_meV_per_magnetic_atom": -4.1}, {"order": "the ground state's order (spins opposed in all of the Fe1–Fe2 pairs at 3.02 Å, none at 4.36 Å and all of the Fe1–Fe1 pairs at 5.87 Å)", "energy_meV_per_magnetic_atom": -4.0}, {"order": "spins opposed in none of the Fe1–Fe2 pairs at 3.02 Å, all at 4.36 Å and all of the Fe1–Fe1 pairs at 5.87 Å", "energy_meV_per_magnetic_atom": -3.2}, {"order": "parallel spins", "energy_meV_per_magnetic_atom": 0}]}, "ground_state": {"method": "r²SCAN+U", "program": "dft", "energy_above_hull_meV_per_atom": 21}, "notes_on_the_results": {"notes": ["By their coarse meshes of k-points, the list's energies can be several meV off.", "Another structure of this formula, one from the Materials Project in space group C2/c, lies 9 meV per atom below the crystal.", "Spins are opposed in all of the Fe1–Fe2 pairs at 3.03 Å and in none at 4.36 Å. The spins form (1 0 −1) layers 1.8 to 2.8 Å apart, two up and two down.", "This is the lowest state found from 11 collinear starts. The list's distances and energies, per Fe, are from rougher runs with fewer k-points, on the structure relaxed from parallel spins. With the two compared states relaxed and with the full k-points, this state lies 4.4 meV per Fe below parallel spins. The list leaves out further states, from −3.0 up."]}}